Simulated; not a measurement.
{"subject": "Diffusion of one Pt adatom on Fe(100)", "series": ["Adatoms on Fe(100), in which the adatom changes", "Pt adatoms on metals' bcc (100) faces, in which the substrate's metal changes"], "method": {"RPBE": "Plane-wave PAW in the DFT code, with a cutoff of 420 eV (the middle of a smooth one), 3 × 3 k-points centred on Γ, Gaussian smearing of 0.15 eV extrapolated to zero, and a dipole correction. Spin is collinear, with a free moment. Each site and saddle is converged to 0.03 eV/Å on DFT's own forces, and each saddle's DFT curvature along its path is negative or nearly zero, unless a doubt says otherwise. Forces had an SCF tolerance of 1e-6 eV an atom, which is looser than the default. Each energy had the default, and the program's search for lower electronic states. In a magnetic slab that search keeps the order of the slab's moments.", "r²SCAN+rVV10": "Converged in the same way at its own lattice constant (-0.2%), with a cutoff of 570 eV. Its points began at RPBE's, and it had no search of its own for other sites or paths.", "search": "The learned potential PET-OMat-S v1.0.0, corrected to this case's 226 RPBE points, proposed the structures. From 5 unlike places it found 33 sites and traced 79 paths between sites, and 6 exchanges with one surface atom, of which DFT followed the lowest if it came within about 0.6 eV of the hops. Every energy here is DFT's, but which sites a saddle joins, and the stability of each point in other directions, rest on that corrected potential. An exchange that DFT didn't follow can still end far below the adatom's lowest site.", "left_out": "The energies have no zero-point or thermal part, and no spin–orbit coupling. The cell is neutral, and the surface has no defects but those named."}, "known_errors": ["Against 87 measured barriers on flat faces, mostly of metals, r²SCAN+rVV10's median error is 26% (0.08 eV), more often too high than too low, which misses our mark of 20%. Between cases that share an adatom or a substrate and differ by over 0.1 eV, it has the right order in 169 of 186 pairs, with a mean error of 47% of the mean difference. The measurements have errors too, and those of different laboratories sometimes differ severalfold. On the 67 that all three have, the median errors are 25% in r²SCAN+rVV10, 26% in PBEsol and 19% in RPBE.", "Against 26 measured adsorption energies of metal atoms, nearly all on metals, r²SCAN+rVV10's median error is 26% (0.53 eV; always guessing the measured median gives 15%), and it binds too strongly in 21. That misses our mark of 10%.", "A harder search from other starts, begun on another potential, was made for 24 random cases of this sort. It changed none of 31 barriers by over 0.03 eV, and 2 more had a value in only one of the searches. Rearranged structures are only met by chance, and it met one over 0.1 eV below the usual search's lowest in 1 of those cases. In one its lowest site was 1.6 eV (20%) higher.", "In 15 random cases on flat metals, two more layers with a finer k-mesh and more vacuum changed barriers by a mean of 0.01 eV (2% of their mean size) and at most 0.03 eV, and adsorption energies by a mean of 0.04 eV (1% or less of their mean size) and at most 0.14 eV. In 1 case the larger cell gave no barrier. In one more the two cells' lowest sites were unlike structures, 2.8 eV apart.", "In 11 random cases on flat metals, a wider cell changed barriers by a mean of 0.01 eV (3% of their mean size) and at most 0.07 eV, and adsorption energies by a mean of 0.04 eV (1% of their mean size) and at most 0.11 eV. In one more the two cells' lowest sites were unlike structures, 1.1 eV apart."], "meanings": "An adsorption energy is from the clean slab and the free atom, and is negative where the atom binds. A barrier for hopping is the highest saddle on the lowest route that was found from the adatom's lowest site to a copy of it, less that site's energy. A structure counts as rearranged, and not as a site, if an atom of the slab has left its place, or if the adatom lies over 2 Å below where it would touch the slab from above (by covalent radii).", "doubts": ["Some of these results are doubtful; see the notes after them."], "energies_eV": {"adsorption energy": {"RPBE": -5.625, "r²SCAN+rVV10": -6.712}}, "not_found": ["RPBE has no barrier for hopping in the easiest direction, as its search ended with no route whose site and highest saddle it had both matched to converged ones."], "sites_and_saddles_in_RPBE": {"lowest site": {"place": "a fourfold hollow", "nearest_neighbours_A": "4 Fe at 2.53, 1 Fe at 2.92", "height_over_the_clean_slab's_outermost_atom_A": 1.51, "most_displaced_atom_of_the_slab": "Fe, by 0.06 Å", "adatom's_Bader_charge_e": -0.82, "adatom's_Hirshfeld_moment_muB_along_the_top_layer's": 0.77, "change_in_the_work_function_eV": 0.11, "atoms_around_the_adatom_A": "Pt 0.00 0.00 0.00; Fe 1.46 1.46 -1.47; Fe 1.46 -1.46 -1.47; Fe -1.46 -1.46 -1.47; Fe -1.46 1.46 -1.47; Fe 0.00 0.00 -2.92; Fe 2.87 0.00 -2.93; Fe 0.00 -2.87 -2.93; Fe -2.87 0.00 -2.93; Fe 0.00 2.87 -2.93"}}, "clean_surface": {"work_function_eV": {"RPBE": 3.71, "r²SCAN+rVV10": 3.82}, "top_layer's_d_band_centre_from_the_Fermi_level_eV": {"RPBE": {"Fe": -1.15}}, "largest_Hirshfeld_moment_of_an_atom_muB": {"RPBE": 3.12, "r²SCAN+rVV10": 3.29}}, "free_atom": {"moment_muB": {"RPBE": 2.0, "r²SCAN+rVV10": 2.0}}, "notes_on_the_results": {"doubts": ["The search in RPBE stopped at its limit of paths or time, with rival routes untraced, so a barrier may be too high."]}, "run_times": ["r²SCAN+rVV10 relaxation of a bulk metal in the DFT code (1 atoms): 10 s on 8 vCPUs (AMD EPYC).", "r²SCAN+rVV10 relaxation of a clean slab (96 atoms): 678 s on 16 vCPUs (AMD EPYC).", "RPBE relaxation of a bulk metal in the DFT code (1 atoms): 7 s on 8 vCPUs (AMD EPYC).", "RPBE relaxation of a clean slab, 2 runs (96 atoms): 72 to 321 s each on 16 vCPUs (AMD EPYC).", "search for sites and paths on the learned potential PET-OMat-S v1.0.0 (97 atoms): 113 s on 8 vCPUs (Intel Xeon).", "RPBE single points that steer the search in the DFT code, 9 runs (97 atoms): 12 to 24 s each on one H100.", "search for sites and paths on the learned potential PET-OMat-S v1.0.0, corrected to the DFT points so far, 3 runs (97 atoms): 253 to 7,030 s each on 8 vCPUs (AMD EPYC, Intel Xeon).", "RPBE points that settle a minimum, and its search for lower states, in the DFT code, 9 runs (97 atoms): 38 to 239 s each on one H100.", "RPBE points that settle a saddle, and its search for lower states, in the DFT code, 11 runs (97 atoms): 66 to 287 s each on one H100.", "search for sites and paths on the learned potential PET-OMat-S v1.0.0, corrected to the DFT points so far, 6 runs (97 atoms): 4,785 to 13,927 s each on 16 vCPUs (AMD EPYC).", "RPBE single point of a clean slab, with the search for lower states, in the DFT code (96 atoms): 370 s on 16 vCPUs (AMD EPYC).", "RPBE states of a free atom in the DFT code (1 atoms): 24 s on 8 vCPUs (AMD EPYC).", "r²SCAN+rVV10 single point of a clean slab, with the search for lower states, in the DFT code (96 atoms): 44 s on one H100.", "r²SCAN+rVV10 states of a free atom in the DFT code (1 atoms): 323 s on 8 vCPUs (AMD EPYC).", "r²SCAN+rVV10 points that settle a minimum, and its search for lower states, in the DFT code (97 atoms): 144 s on one H100."]}